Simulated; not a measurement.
{"property": "XPS core-level shifts at a defect", "host": "hafnon, HfSiO₄", "formula": "HfSiO4", "space_group": "I4_1/amd", "defect": "a vacancy of Hf", "symbol": "v_Hf(-4)", "charge": -4, "series": ["Core-level shifts of the host's atoms around native defects in hafnon, HfSiO₄"], "method": "Every value is calculated by DFT, and not measured, in the plane-wave PAW program VASP 6.6.1. The cell has 180 sites, on a lattice from r²SCAN in our DFT code, with one mean-value k-point, a cutoff of 410 eV and the PAW files Hf_sv_GW, O and Si_GW. The start is the lowest state of this charge in an earlier search of many sites, shapes and spins, in r²SCAN and HSE06. Its relaxation is in the meta-GGA r²SCAN, as a closed shell. That state's bonds, charges and core levels are used to choose at most three atoms, within 5.5 Å of the defect. On that structure, r²SCAN, the screened hybrid HSE06 and the GGA PBEsol give each one's binding energy as the difference of two total energies (ΔSCF), without and with a whole core hole. Its electron leaves the cell, the valence electrons relax, and the atoms and the other core electrons are held. The hole has no spin, and there is no spin–orbit coupling. Such an energy holds a constant of the PAW file, so only its shift is given, from a reference in the same supercell. Our own code aligns each cell with the perfect one by its far atoms' core levels, and takes out the potential of a charged defect's images, as Kumagai and Oba's point charges (Phys. Rev. B 89, 195205) in the crystal's calculated static permittivity. Bader charges are from critic2, with the smooth valence density summed in the whole density's basins, so they can differ from all-electron ones. The warm-ups start from neutral atoms' density, which in a charged cell draws a harmless warning from VASP's mixer (BRMIX).", "definitions": "A positive shift is to a higher binding energy. It's that between two peaks of one sample, with one Fermi level, in the limit of few defects. A defect that moves the Fermi level also moves all the peaks together, which isn't counted. A charged defect's own potential is counted, with no screening by free carriers or by a nearby defect of the other sign. The initial-state part is from the Kohn–Sham core level in the ground state, and the screening part is the rest, which is negative where the electrons screen the hole better than at the reference. The final state is the one that an SCF with a closed shell reached, and there are no satellites, widths or intensities. Few atoms lie beside a dilute defect, so a shift doesn't show that its peak could be seen. A small v is a vacancy.", "lab_check": "This method missed its lab check, whose mark was a mean miss of 25%. On 36 shifts of a host's atom with one or two known bonds changed, r²SCAN's mean miss was 0.63 eV, or 56% of the measured shifts' mean size (59% in HSE06 and 52% in PBEsol). Of the 34 that were measured at 0.3 eV or more, it gave 33 the right sign and 1 almost no shift, but it gave the smaller shift of Si–H in silicon the wrong sign. All are lines of O, C, Si, Ge or As, so no metal's line was checked, and none was measured at a lone defect in a bulk crystal. They are of the same bond at a surface, at an interface or in a film, where its strain, screening and charge differ. Our shift was too large in 13 of the 14 where our defect was charged (mostly O–H), and too small in 15 of the 22 where it was neutral. On 6 shifts between two forms of a guest, mostly in heavily doped or implanted samples, r²SCAN's mean miss was 2.55 eV (89%), with every sign right. Most of that miss is from two shifts in SiO₂ between forms of opposite charge, which it made about 2.5 times too large.", "known_error": "In our tests in r²SCAN, a cell about twice as large moved 35 shifts at 16 charged defects by a mean 0.02 eV (1.5% of their mean size) and at most 0.08, and 12 shifts at 6 neutral ones by a mean 0.04 eV (6%) and at most 0.15, at a deep defect in silicon. A cutoff of 600 eV with harder PAW files for the light elements moved 20 shifts by a mean 0.01 eV (0.7%). Like atoms' core levels in the perfect cells differ by up to 0.04 eV, and mostly by under 0.01, so a shift of under 0.1 eV means little. Searching 61 defects again, with three times the random moves, found a lower state at 7 of their 183 stable charges (4%).", "notes": ["In our tests on a few gas molecules, the frozen core of this PAW file for Si made Si 2p shifts about 10% larger than all-electron ΔSCF's in PySCF with bonds to F or Cl, and about 20% with bonds to O.", "In our tests on a few gas molecules, this PAW file for Hf, with its frozen core, made Hf 4f shifts from the HfO₂ molecule's line about 0.3 eV (19%) larger than all-electron ΔSCF's in PySCF."], "lines": [{"line": "O 1s", "atom": "O1", "which": "the O whose bonds the defect changes most, or one of several such, which is on or near a site of its own, 2.2 Å from the nearest part of the defect", "neighbours_in_r²SCAN": "1 Si at 1.58 Å and 1 Hf at 2.05 Å", "Bader_charge_in_r²SCAN_e": -1.44, "against": "the line of O in the perfect crystal", "shift_eV": {"r²SCAN": -2.41, "HSE06": -2.44, "PBEsol": -2.33}, "agreement_between_methods": "The three methods agree on the sign. They span 0.11 eV, or 5% of their mean size.", "parts_in_r²SCAN_eV": {"initial_state": -2.45, "screening": 0.04}, "alignment_and_images_included_in_r²SCAN_eV": -1.22, "reference_sites_in_r²SCAN": [{"neighbours": "1 Si at 1.62 Å and 2 Hf at 2.12 to 2.26 Å", "Bader_charge_e": -1.48}]}, {"line": "Si 2p", "atom": "Si9", "which": "of the Si at and around the defect, the one with the largest initial-state shift, which is on or near a site of its own, 3.0 Å from the nearest part of the defect", "neighbours_in_r²SCAN": "4 O at 1.58 to 1.66 Å", "Bader_charge_in_r²SCAN_e": 3.19, "against": "the line of Si in the perfect crystal", "shift_eV": {"r²SCAN": -1.67, "HSE06": -1.7, "PBEsol": -1.62}, "agreement_between_methods": "The three methods agree on the sign. They span 0.08 eV, or 5% of their mean size.", "parts_in_r²SCAN_eV": {"initial_state": -1.68, "screening": 0.01}, "alignment_and_images_included_in_r²SCAN_eV": -1.2, "reference_sites_in_r²SCAN": [{"neighbours": "4 O at 1.62 Å", "Bader_charge_e": 3.19}]}, {"line": "Hf 4f", "atom": "Hf12", "which": "of the Hf at and around the defect, the one with the largest initial-state shift, which is on or near a site of its own, 3.5 Å from the nearest part of the defect", "neighbours_in_r²SCAN": "8 O at 1.96 to 2.43 Å", "Bader_charge_in_r²SCAN_e": 2.71, "against": "the line of Hf in the perfect crystal", "shift_eV": {"r²SCAN": -1.5, "HSE06": -1.52, "PBEsol": -1.45}, "agreement_between_methods": "The three methods agree on the sign. They span 0.07 eV, or 5% of their mean size.", "parts_in_r²SCAN_eV": {"initial_state": -1.55, "screening": 0.05}, "alignment_and_images_included_in_r²SCAN_eV": -1.18, "reference_sites_in_r²SCAN": [{"neighbours": "8 O at 2.12 to 2.26 Å", "Bader_charge_e": 2.74}]}], "structure_in_r²SCAN": {"shape": "An 8-fold site of Hf is empty.", "largest_force_eV_per_Å": 0.03, "triplet_above_the_closed_shell_at_this_structure_and_k_point_eV": 5.72, "nearest_and_most_shifted_atoms": {"columns": "atom, x, y and z (Å from the defect's middle), Bader charge (e), and initial-state shift (eV; Hf 4f, O 1s and Si 2p) from its own site in the perfect crystal, or for one of the defect's own atoms from its reference", "rows": ["O1 -2.181 -0.005 0.376 -1.44 -2.45", "O2 2.182 0.004 0.376 -1.44 -2.45", "O3 -0.005 2.182 -0.377 -1.44 -2.45", "O4 0.004 -2.182 -0.377 -1.44 -2.45", "O5 0.004 1.344 2.156 -1.45 -2.20", "O6 -0.004 -1.344 2.156 -1.45 -2.20", "O7 -1.344 0.005 -2.157 -1.45 -2.20", "O8 1.345 -0.005 -2.157 -1.45 -2.20", "Si9 0.000 0.000 -2.982 +3.19 -1.68", "Si10 0.000 0.000 2.983 +3.19 -1.68", "Hf11 -0.001 -3.163 1.420 +2.71 -1.55", "Hf12 0.002 3.163 1.420 +2.71 -1.55", "Hf13 -3.163 0.002 -1.421 +2.71 -1.55", "Hf14 3.164 -0.002 -1.421 +2.71 -1.55", "Si15 -3.306 -0.001 1.491 +3.17 -1.52", "Si16 3.306 0.001 1.491 +3.17 -1.52"]}, "primitive_cell_Å": ["3.2906 3.2906 2.9854", "-3.2906 -3.2906 2.9854", "3.2906 -3.2906 -2.9854"], "supercell_matrix": [[3, 1, 1], [-1, 0, 2], [-2, -3, -2]], "nearest_image_Å": 13.7}, "run_times": ["r²SCAN relaxation in VASP, with core levels and a triplet's single point (179 atoms): 1,164 s on 16 vCPUs (Intel Xeon).", "r²SCAN relaxation of the perfect cell in VASP, with core levels (180 atoms): 632 s on 16 vCPUs (AMD EPYC).", "r²SCAN single point in VASP, and its Bader charges in critic2, 2 runs (179 to 180 atoms): 324 to 389 s each on 16 vCPUs (AMD EPYC, Intel Xeon).", "r²SCAN single points without a core hole and with each, in VASP, from a semilocal warm-up, 4 runs (179 to 180 atoms): 908 to 1,219 s each on 16 vCPUs (AMD EPYC).", "HSE06 single point without a core hole, in VASP, from a semilocal warm-up, 2 runs (179 to 180 atoms): 2,858 to 2,908 s each on 16 vCPUs (AMD EPYC).", "HSE06 single point with a core hole, in VASP, from a semilocal warm-up, 6 runs (179 to 180 atoms): 1,931 to 2,715 s each on 16 vCPUs (AMD EPYC, Intel Xeon).", "PBEsol single points without a core hole and with each, in VASP, from a semilocal warm-up, 4 runs (179 to 180 atoms): 298 to 793 s each on 16 vCPUs (AMD EPYC).", "PBEsol single point without a core hole, in VASP, from a semilocal warm-up (180 atoms): 259 s on 16 vCPUs (AMD EPYC)."]}